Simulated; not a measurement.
{"formula": "Tl2O3", "space_group": "Ia-3", "property": "relaxed structure and ground state", "method": {"name": "optB86b-vdW", "program": "VASP 6.6.1", "in_general": "The crystal is relaxed with density functional theory in VASP, a plane-wave PAW code, using optB86b-vdW, a nonlocal van der Waals functional, with spin. DFT starts from a learned potential's guess (PET-MAD or PET-OMat) where that lies near the starting structure, and from the starting structure too where the guess goes far. A few collinear magnetic orders are tried wherever a moment survives, and the relaxation keeps the starting symmetry unless such an order lowers it. All this is at 0 K, for perfectly ordered crystals, without zero-point energy, spin–orbit coupling or a Hubbard U. VASP gives the energies, forces and stresses, and our own optimiser moves the atoms and the cell, with the stress corrected for the finite cutoff."}, "values": {"volume_Å3_per_atom": 15.23, "density_g_per_cm3": 9.96, "formation_energy_eV_per_atom": -0.77, "band_gap_eV": 0.0, "magnetic_order": "none"}, "structure": {"cell": {"a": 10.68}, "sites": [["Tl", "8a", 0, 0, 0], ["Tl", "24d", 0.283, 0, 0.25], ["O", "48e", 0.0959, 0.1388, 0.6327]], "relaxed_in": "optB86b-vdW", "starting_structure": "a measured one from the Crystallography Open Database", "before_relaxation": {"space_group": "Ia-3", "cell": {"a": 10.536}, "sites": [["Tl", "8a", 0, 0, 0], ["Tl", "24d", 0.2843, 0, 0.25], ["O", "48e", 0.1069, 0.1482, 0.6397]]}}, "measured": ["Measured at an unlisted temperature: a = 10.536 Å (Berastegui et al., Solid State Sciences 6, 433, 2004; COD 1535188). The relaxed volume is 4.2% larger. In the measured cell, the relaxed fractional coordinates put every atom within 0.17 Å of its measured place. One Tl atom's 6 nearest O in the measured crystal lie at a mean of 2.42 Å, and in the relaxed one the same atoms lie at a mean of 2.29 Å. Either the calculation or the measurement may be at fault, since published coordinates are often much less sure than the cell."], "notes_on_the_results": {"notes": ["Relaxed Tl₂O₃: space group Ia-3, 40 atoms in the primitive cell, 15.23 Å³ per atom, 9.96 g/cm³", "Neighbours: Tl1 has 6 O at 2.29 Å [TlO₆ octahedron, angles 80 to 100°]. Tl2 has 6 O (2 at 2.24 and 4 at 2.33 Å). O has 4 Tl (1 at 2.24, 1 at 2.29 and 2 at 2.33 Å). The shortest Tl–Tl distance is 3.54 Å.", "DFT ends in this structure both from the starting structure and from a learned potential's guess.", "Formation energy: −0.770 eV per atom, from hcp Tl (space group P6_3/mmc) and O₂ molecules.", "Magnetism: no moments survive from a start with parallel spins.", "Band gap (optB86b-vdW): none, or under 0.05 eV, as the valence and conduction bands touch or nearly do. The density of states at the Fermi level, averaged over about 0.1 eV, is 0.08 per eV per atom."]}, "run_times": {"this_calculation": ["The learned potential PET-MAD, first guess at the structure, which DFT may not use (40 atoms): 13 s on 4 vCPUs (Intel Xeon).", "VASP, optB86b-vdW single point, 3 runs (40 atoms): from 2.3 min (2×2×2 k-mesh, spin-polarised, light settings) to 5.5 min (5×5×5 k-mesh) on 32 vCPUs, summing to 10 min.", "The learned potential PET-OMat, finite-difference Hessian to precondition DFT's relaxation, 2 runs (40 atoms): 10 s each on 4 vCPUs (AMD EPYC).", "VASP, optB86b-vdW relaxation, 2 runs (40 atoms): 7.5 min (3×3×3 k-mesh, 5 steps) and 8.3 min (32 k-points, 3 steps) on 32 vCPUs.", "VASP, optB86b-vdW single point with band energies (40 atoms, 5×5×5 k-mesh, bands at 21 k-points): 9.3 min on 32 vCPUs (AMD EPYC).", "Together these used 19 vCPU-hours."]}}